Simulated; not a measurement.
{"formula": "Na2Ti6O13", "space_group": "C2/m", "property": "relaxed structure and ground state", "method": {"name": "BLYP", "program": "dft", "in_general": "The crystal is relaxed with density functional theory in a plane-wave PAW code, using BLYP, a GGA functional, with spin. DFT starts from a learned potential's guess (PET-MAD or PET-OMat) where that lies near the starting structure, and from the starting structure too where the guess goes far. A few collinear magnetic orders are tried wherever a moment survives, and the relaxation keeps the starting symmetry unless such an order lowers it. All this is at 0 K, for perfectly ordered crystals, without zero-point energy, spin–orbit coupling, a Hubbard U or long-range dispersion forces."}, "structure": {"cell": {"a": 15.411, "b": 3.764, "c": 9.388, "beta": 99.15}, "sites": [["Na", "4i", 0.4645, 0, 0.276], ["Ti", "4i", 0.1145, 0, 0.0929], ["Ti", "4i", 0.1654, 0, 0.4348], ["Ti", "4i", 0.2256, 0, 0.7698], ["O", "2a", 0, 0, 0], ["O", "4i", 0.0709, 0, 0.2918], ["O", "4i", 0.1267, 0, 0.6125], ["O", "4i", 0.1612, 0, 0.9102], ["O", "4i", 0.241, 0, 0.2443], ["O", "4i", 0.2977, 0, 0.5714], ["O", "4i", 0.3554, 0, 0.8841]], "relaxed_in": "BLYP", "starting_structure": "a measured one from the Crystallography Open Database", "before_relaxation": {"space_group": "C2/m", "cell": {"a": 15.11, "b": 3.744, "c": 9.169, "beta": 98.98}, "sites": [["Na", "4i", 0.4611, 0, 0.2658], ["Ti", "4i", 0.1144, 0, 0.0973], ["Ti", "4i", 0.1663, 0, 0.4364], ["Ti", "4i", 0.228, 0, 0.7709], ["O", "2a", 0, 0, 0], ["O", "4i", 0.0705, 0, 0.2924], ["O", "4i", 0.1266, 0, 0.6141], ["O", "4i", 0.1637, 0, 0.9132], ["O", "4i", 0.24, 0, 0.2447], ["O", "4i", 0.297, 0, 0.5713], ["O", "4i", 0.3567, 0, 0.883]]}}, "values": {"volume_Å3_per_atom": 12.8, "density_g_per_cm3": 3.34, "formation_energy_eV_per_atom": -3.043, "band_gap_eV": 2.89, "least_direct_gap_eV": 2.91, "magnetic_order": "none"}, "measured": ["Measured at an unlisted temperature: a = 15.110 Å, b = 3.744 Å, c = 9.169 Å and β = 98.98° (Kataoka et al., Chemistry of Materials, 2011; COD 4000748). The relaxed volume is 4.9% larger. In the measured cell, the relaxed fractional coordinates put every atom within 0.10 Å of its measured place."], "notes_on_the_results": {"notes": ["Relaxed Na₂Ti₆O₁₃: space group C2/m, 21 atoms in the primitive cell, 12.80 Å³ per atom, 3.34 g/cm³", "Neighbours: Na has 6 O (2 at 2.48, 2 at 2.66 and 2 at 3.04 Å) [4 more O at 3.32 to 3.41 Å]. Ti1 and Ti3 have 6 O at 1.77 to 2.32 Å [TiO₆ octahedron, uneven bonds, angles 76 to 104°]. Ti2 has 6 O (4 at 1.82 to 1.97 and 2 at 2.23 to 2.28 Å) [TiO₆ octahedron, uneven bonds, angles 77 to 109°]. O1 has 2 Ti at 1.84 Å (180° apart). O2 has 2 Ti at 1.82 and 2.08 Å (109° apart) and 2 Na at 2.48 Å. O3 has 2 Ti at 1.86 and 1.95 Å (111° apart) and 2 Na at 2.66 Å. O4 has 2 Ti at 1.77 and 1.96 Å (168° apart) and 2 Na at 3.04 Å. O5 and O6 have 4 Ti (2 at 1.96 to 1.97 and 2 at 2.22 to 2.32 Å, the nearest two 146 to 147° apart). O7 has 3 Ti (2 at 1.94 and 1 at 2.11 Å). The shortest Ti–Ti distance is 3.13 Å, Na–Ti 3.45 Å and Na–Na 3.76 Å.", "Formation energy: −3.043 eV per atom, from bcc Na (space group Im-3m), hcp Ti (space group P6_3/mmc) and O₂ molecules.", "Magnetism: no moments survive from a start with parallel spins.", "Band gap (BLYP): 2.89 eV, indirect, from Γ to a point near k = (1, 0.33, 0). The least direct gap is 2.91 eV, at a point near k = (1, 0.34, 0). Here k is in the reciprocal axes of the conventional cell."]}, "run_times": {"this_calculation": ["BLYP single point, 2 runs (21 atoms): 17 s (144 k-points) and 18 s (48 k-points, spin-polarised) on 4 vCPUs (AMD EPYC).", "BLYP relaxation (21 atoms, 48 k-points, 8 steps): 10 s on 16 vCPUs (AMD EPYC).", "BLYP single point with band energies (21 atoms, 36 k-points, bands at 89 k-points): 6 s on 16 vCPUs (AMD EPYC).", "BLYP single point with band energies (21 atoms, 36 k-points, bands at 43 k-points): 12 s on 4 vCPUs (AMD EPYC).", "Together these used 7.4 vCPU-minutes."]}}